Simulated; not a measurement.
{"formula": "TaNb2B2", "space_group": "P4/mbm", "property": "Bader charges", "method": {"name": "r²SCAN, with Bader's analysis of the density", "program": "our DFT code", "known_error": "In our tests on over 100 crystals, our DFT code's and VASP's mean charges of an element differed by 0.01 e in the median, and by about 0.3 e at most, in perchlorates, where our DFT code's match a calculation with all the electrons."}, "notes": ["A Bader charge is not an oxidation state: in a salt it's usually smaller, and in an alloy it also counts how the atoms share the space.", "Our own script averages the atoms' charges, and gives any maximum of the density on a bond between two like atoms of a non-metal or metalloid to those atoms.", "Electrons between the atoms, as in an electride, count as an atom's unless the density has a maximum there.", "The values leave out spin–orbit coupling."], "values": {"mean_charges_e": {"Ta": 0.57, "Nb": 1.01, "B": -1.3}, "mean_basin_volumes_Å3": {"Ta": 14.9, "Nb": 13.2, "B": 11.0}}, "structure": {"cell": {"a": 6.193, "c": 3.304}, "sites": [["Ta", "2a", 0, 0, 0], ["Nb", "4h", 0.1776, 0.6776, 0.5], ["B", "4g", 0.3932, 0.8932, 0]], "relaxed_in": "r²SCAN", "starting_structure": "a calculated one from the Open Quantum Materials Database"}, "ground_state": {"method": "r²SCAN", "program": "our DFT code", "energy_above_hull_meV_per_atom": 0, "magnetic_order": "none"}, "run_times": {"this_property": ["Our DFT code, r²SCAN single point with Bader charges (10 atoms, 640 k-points): 30 s on 4 vCPUs (AMD EPYC)."]}}